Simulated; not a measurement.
{"formula": "MgAl2O4", "space_group": "Fd-3m", "property": "the optical frequencies, with the atoms that move in each", "method": {"name": "lattice dynamics at Γ, starting from the crystal as relaxed in PBEsol", "program": "our DFT code", "run_in": "PBEsol", "as_run": ["Our DFT code calculated the vibrations at Γ by perturbation theory in PBEsol, for the relaxed crystal."], "in_general": "The harmonic frequencies at the zone centre of the primitive cell are calculated in the ground state's own method and magnetic order, for a metal or an insulator. They leave out the longitudinal shift, anharmonicity and the rest of the zone, so they can't show that a crystal is stable. Against 15 or more crystals' measurements, r²SCAN's and HSE06's highest frequency was typically 2 or 3% off, more if soft. Our DFT code gives the force constants, or VASP the forces on displaced atoms, from which our own scripts take them. The scripts impose the crystal's symmetry and the acoustic sum rule, and find the modes."}, "notes": ["Our DFT code calculated the vibrations at Γ by perturbation theory in PBEsol, for the relaxed crystal."], "structure": {"origin_choice": 2, "cell": {"a": 8.106}, "sites": [["Mg", "8a", 0.125, 0.125, 0.125], ["Al", "16d", 0.5, 0.5, 0.5], ["O", "32e", 0.2635, 0.2635, 0.2635]], "relaxed_in": "PBEsol", "starting_structure": "a measured one from the Crystallography Open Database"}, "values": {"lowest_optical_vibration_at_Γ_in_cm⁻¹": 254, "highest_vibration_at_Γ_without_the_longitudinal_shift_in_cm⁻¹": 742}, "notes_on_the_results": {"notes": ["Optical vibrations at Γ in cm⁻¹, each with the element that has the largest share of its kinetic energy: 254 (×3, 78% Al), 295 (×3, 50% Mg), 305 (×3, 70% Mg), 335 (×3, 100% O), 384 (×2, 100% Al), 395 (×2, 100% O), 448 (×3, 78% O), 468 (×3, 53% Al), 542 (×3, 77% O), 567 (×3, 44% Al), 579 (×2, 100% O), 645 (100% Al), 648 (×3, 93% O), 660 (×3, 59% O), 727 (100% O), 742 (100% O). In a polar crystal these are the transverse frequencies.", "Each element's frequency in cm⁻¹, if one of its atoms moved in every primitive cell, all in step, with the other atoms held, as a root mean square over sites and directions: Mg 392, Al 442 and O 510. The root mean square of all the frequencies at Γ, with the three acoustic ones as zero, is 476 cm⁻¹."]}, "run_times": {"this_calculation": ["Our DFT code, PBEsol DFPT Γ-point phonons with their ground state (14 atoms, 4×4×4 k-mesh): 19 s on 4 vCPUs (Intel Xeon)."]}}